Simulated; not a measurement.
{"material": "amorphous Ca₀.₇Si₀.₃O₀.₉₅N₀.₂₄ on GaN", "family": "amorphous insulators on GaN and silicon carbide", "design": {"channel": "GaN", "host": "Ca", "guest": "Si", "share": 0.3, "nitrogen": 0.2}, "what": "one periodic stack of amorphous Ca₀.₇Si₀.₃O₀.₉₅N₀.₂₄ and GaN(0001), with two interfaces", "formula": "Ca40Ga120H18N136O59Si17", "method": "Quenched from the melt with the learned potential PET-MAD, and partly relaxed in r²SCAN with the channel's inner planes held. The barriers use this stack's line-up, HSE06 edges for the channel, and dielectric-dependent PBE0 edges for the vibrating glass. The channel is two mirrored halves, whose backs are capped with hydrogen and face each other across a gap.", "check_against_measurements": {"summary": "Barriers for holes were compared with 18 photoemission values from three groups, mostly of simple oxides on GaN. A change of insulator within one group's values was 0.63 eV off, against 1.03 eV for predicting no change, but among the metal oxides alone it was hardly better than predicting no change. Barriers for electrons failed the same check (1.6 eV off, no better than no change), and oxynitrides, the interface's own dipole and the other properties are unchecked.", "properties": {"barrier for holes": {"bar": "missed, with an error in a change of 0.63 eV, where 0.5 was allowed and predicting no change gives 1.03", "least_change_taken_as_resolved": "0.65 eV"}}, "failed": {"barrier for electrons": "an error in a change of 1.63 eV, against a bar of 0.50 and 1.60 for predicting no change"}}, "known_limit": "Against 12 measured cases on GaN and SiC, ten of this method's conduction edges were within about 0.8 eV, as often high as low. MgO's was about 3 eV too low, and that of an oxide of Al and Ti 1.5 eV too high. So a change in the barrier for electrons between insulators was no better than predicting none.", "caveats": ["By our own rule, a cell is partly crystallised if its cations' strongest Bragg peak is over half a perfect crystal's. Glassy ones have 0.15 to 0.4 of it, and some lie between.", "The hybrid's gaps of these glasses can miss those of real films by about 2 eV either way. Silica's is 9.9 eV against a measured 8.9 (Afanas'ev and Stesmans, 2000), and MgO's barriers on GaN are 2.3 eV for holes and 0.1 for electrons, against a measured 1.2 and 2.8 (Supardan and colleagues, 2019)."], "quench_ps": 13.8, "partly_crystallised": false, "strongest_bragg_peak_of_the_cations": 0.265, "barriers_ev": {"electrons": 2.373, "holes": -0.713}, "r2scan_gap_at_one_k_point_ev": 0.09, "largest_force_left_ev_angstrom": 0.042, "structure_from_learned_potential": {"lattice_angstrom": [[9.567, 5.524, 0.0], [-9.567, 5.524, 0.0], [0.0, 0.0, 49.58]], "sites_fractional": [["Ga", 0.0038, 0.5015, 0.5705], ["Ga", 0.1654, 0.8321, 0.5673], ["Ga", 0.9929, 0.9969, 0.5676], ["Ga", 0.164, 0.335, 0.5679], ["Ga", 0.3347, 0.6669, 0.5685], ["Ga", 0.3477, 0.172, 0.5656], ["Ga", 0.493, 0.5014, 0.5638], ["Ga", 0.666, 0.837, 0.5654], ["Ga", 0.4856, 0.9836, 0.5667], ["Ga", 0.6665, 0.3349, 0.5574], ["Ga", 0.8311, 0.6663, 0.5583], ["Ga", 0.8383, 0.1718, 0.5689], ["N", 0.1672, 0.6667, 0.5545], ["N", 0.329, 0.9977, 0.5525], ["N", 0.1694, 0.1657, 0.5558], ["N", 0.3275, 0.4998, 0.5521], ["N", 0.4978, 0.8276, 0.5518], ["N", 0.5033, 0.341, 0.5509], ["N", 0.6645, 0.6673, 0.5529], ["N", 0.8323, 0.0037, 0.5533], ["N", 0.6614, 0.1632, 0.5549], ["N", 0.8368, 0.5013, 0.553], ["N", 0.9984, 0.8332, 0.5526], ["N", 0.999, 0.3357, 0.5531], ["Ga", 0.1675, 0.6664, 0.5149], ["Ga", 0.3328, 0.9992, 0.5136], ["Ga", 0.1668, 0.1673, 0.5149], ["Ga", 0.3305, 0.5002, 0.5135], ["Ga", 0.4984, 0.8315, 0.5133], ["Ga", 0.4979, 0.3337, 0.5117], ["Ga", 0.6645, 0.6672, 0.5125], ["Ga", 0.8337, 0.0011, 0.514], ["Ga", 0.6664, 0.1625, 0.5136], ["Ga", 0.8369, 0.5006, 0.512], ["Ga", 0.0031, 0.8364, 0.5129], ["Ga", 0.0003, 0.3338, 0.5144], ["N", 0.0, 0.5, 0.5006], ["N", 0.1667, 0.8333, 0.5006], ["N", 0.0, 0.0, 0.5006], ["N", 0.1667, 0.3333, 0.5006], ["N", 0.3333, 0.6667, 0.5006], ["N", 0.3333, 0.1667, 0.5006], ["N", 0.5, 0.5, 0.5006], ["N", 0.6667, 0.8333, 0.5006], ["N", 0.5, 0.0, 0.5006], ["N", 0.6667, 0.3333, 0.5006], ["N", 0.8333, 0.6667, 0.5006], ["N", 0.8333, 0.1667, 0.5006], ["Ga", 0.0, 0.5, 0.4611], ["Ga", 0.1667, 0.8333, 0.4611], ["Ga", 0.0, 0.0, 0.4611], ["Ga", 0.1667, 0.3333, 0.4611], ["Ga", 0.3333, 0.6667, 0.4611], ["Ga", 0.3333, 0.1667, 0.4611], ["Ga", 0.5, 0.5, 0.4611], ["Ga", 0.6667, 0.8333, 0.4611], ["Ga", 0.5, 0.0, 0.4611], ["Ga", 0.6667, 0.3333, 0.4611], ["Ga", 0.8333, 0.6667, 0.4611], ["Ga", 0.8333, 0.1667, 0.4611], ["N", 0.1667, 0.6667, 0.4482], ["N", 0.3333, 1.0, 0.4482], ["N", 0.1667, 0.1667, 0.4482], ["N", 0.3333, 0.5, 0.4482], ["N", 0.5, 0.8333, 0.4482], ["N", 0.5, 0.3333, 0.4482], ["N", 0.6667, 0.6667, 0.4482], ["N", 0.8333, 1.0, 0.4482], ["N", 0.6667, 0.1667, 0.4482], ["N", 0.8333, 0.5, 0.4482], ["N", 0.0, 0.8333, 0.4482], ["N", 1.0, 0.3333, 0.4482], ["Ga", 0.1667, 0.6667, 0.4088], ["Ga", 0.3333, 1.0, 0.4088], ["Ga", 0.1667, 0.1667, 0.4088], ["Ga", 0.3333, 0.5, 0.4088], ["Ga", 0.5, 0.8333, 0.4088], ["Ga", 0.5, 0.3333, 0.4088], ["Ga", 0.6667, 0.6667, 0.4088], ["Ga", 0.8333, 1.0, 0.4088], ["Ga", 0.6667, 0.1667, 0.4088], ["Ga", 0.8333, 0.5, 0.4088], ["Ga", 0.0, 0.8333, 0.4088], ["Ga", 1.0, 0.3333, 0.4088], ["N", 0.0, 0.5, 0.3958], ["N", 0.1667, 0.8333, 0.3958], ["N", 0.0, 0.0, 0.3958], ["N", 0.1667, 0.3333, 0.3958], ["N", 0.3333, 0.6667, 0.3958], ["N", 0.3333, 0.1667, 0.3958], ["N", 0.5, 0.5, 0.3958], ["N", 0.6667, 0.8333, 0.3958], ["N", 0.5, 0.0, 0.3958], ["N", 0.6667, 0.3333, 0.3958], ["N", 0.8333, 0.6667, 0.3958], ["N", 0.8333, 0.1667, 0.3958], ["Ga", 0.0, 0.5, 0.3564], ["Ga", 0.1667, 0.8333, 0.3564], ["Ga", 0.0, 0.0, 0.3564], ["Ga", 0.1667, 0.3333, 0.3564], ["Ga", 0.3333, 0.6667, 0.3564], ["Ga", 0.3333, 0.1667, 0.3564], ["Ga", 0.5, 0.5, 0.3564], ["Ga", 0.6667, 0.8333, 0.3564], ["Ga", 0.5, 0.0, 0.3564], ["Ga", 0.6667, 0.3333, 0.3564], ["Ga", 0.8333, 0.6667, 0.3564], ["Ga", 0.8333, 0.1667, 0.3564], ["N", 0.1667, 0.6667, 0.3435], ["N", 0.3333, 1.0, 0.3435], ["N", 0.1667, 0.1667, 0.3435], ["N", 0.3333, 0.5, 0.3435], ["N", 0.5, 0.8333, 0.3435], ["N", 0.5, 0.3333, 0.3435], ["N", 0.6667, 0.6667, 0.3435], ["N", 0.8333, 1.0, 0.3435], ["N", 0.6667, 0.1667, 0.3435], ["N", 0.8333, 0.5, 0.3435], ["N", 0.0, 0.8333, 0.3435], ["N", 1.0, 0.3333, 0.3435], ["H", 0.3333, 1.0, 0.3229], ["H", 0.1667, 0.1667, 0.3229], ["H", 0.3333, 0.5, 0.3229], ["H", 0.5, 0.8333, 0.3229], ["H", 0.6667, 0.6667, 0.3229], ["H", 0.6667, 0.1667, 0.3229], ["H", 0.8333, 0.5, 0.3229], ["H", 0.0, 0.8333, 0.3229], ["H", 1.0, 0.3333, 0.3229], ["Ga", 0.0103, 0.5013, 0.9997], ["Ga", 0.172, 0.8357, 0.0076], ["Ga", 0.0076, 0.0018, 0.998], ["Ga", 0.1782, 0.337, 0.998], ["Ga", 0.3453, 0.6712, 0.0009], ["Ga", 0.3394, 0.1758, 0.9987], ["Ga", 0.508, 0.5017, 0.0013], ["Ga", 0.6713, 0.831, 0.0021], ["Ga", 0.5074, 0.997, 0.001], ["Ga", 0.6695, 0.3294, 0.9981], ["Ga", 0.8417, 0.6609, 0.9986], ["Ga", 0.8372, 0.1655, 0.0078], ["N", 0.1744, 0.6691, 0.0136], ["N", 0.3407, 0.0059, 0.0112], ["N", 0.1704, 0.1686, 0.0124], ["N", 0.3396, 0.5021, 0.0137], ["N", 0.5068, 0.8339, 0.0151], ["N", 0.5062, 0.333, 0.0134], ["N", 0.6775, 0.6667, 0.0129], ["N", 0.8397, 0.999, 0.0132], ["N", 0.6696, 0.1645, 0.0138], ["N", 0.8403, 0.4944, 0.0122], ["N", 0.0031, 0.833, 0.0131], ["N", 0.008, 0.3331, 0.0122], ["Ga", 0.1676, 0.6653, 0.0534], ["Ga", 0.3361, 0.0035, 0.0528], ["Ga", 0.1671, 0.1673, 0.0517], ["Ga", 0.3342, 0.4999, 0.0526], ["Ga", 0.5004, 0.8328, 0.0534], ["Ga", 0.5009, 0.3333, 0.0523], ["Ga", 0.6678, 0.6657, 0.0524], ["Ga", 0.8342, 0.998, 0.0533], ["Ga", 0.6657, 0.1674, 0.0533], ["Ga", 0.8336, 0.499, 0.0517], ["Ga", 0.9979, 0.8329, 0.0529], ["Ga", 0.0035, 0.3354, 0.0529], ["N", 0.0, 0.5, 0.0653], ["N", 0.1667, 0.8333, 0.0653], ["N", 0.0, 0.0, 0.0653], ["N", 0.1667, 0.3333, 0.0653], ["N", 0.3333, 0.6667, 0.0653], ["N", 0.3333, 0.1667, 0.0653], ["N", 0.5, 0.5, 0.0653], ["N", 0.6667, 0.8333, 0.0653], ["N", 0.5, 0.0, 0.0653], ["N", 0.6667, 0.3333, 0.0653], ["N", 0.8333, 0.6667, 0.0653], ["N", 0.8333, 0.1667, 0.0653], ["Ga", 0.0, 0.5, 0.1048], ["Ga", 0.1667, 0.8333, 0.1048], ["Ga", 0.0, 0.0, 0.1048], ["Ga", 0.1667, 0.3333, 0.1048], ["Ga", 0.3333, 0.6667, 0.1048], ["Ga", 0.3333, 0.1667, 0.1048], ["Ga", 0.5, 0.5, 0.1048], ["Ga", 0.6667, 0.8333, 0.1048], ["Ga", 0.5, 0.0, 0.1048], ["Ga", 0.6667, 0.3333, 0.1048], ["Ga", 0.8333, 0.6667, 0.1048], ["Ga", 0.8333, 0.1667, 0.1048], ["N", 0.1667, 0.6667, 0.1177], ["N", 0.3333, 1.0, 0.1177], ["N", 0.1667, 0.1667, 0.1177], ["N", 0.3333, 0.5, 0.1177], ["N", 0.5, 0.8333, 0.1177], ["N", 0.5, 0.3333, 0.1177], ["N", 0.6667, 0.6667, 0.1177], ["N", 0.8333, 1.0, 0.1177], ["N", 0.6667, 0.1667, 0.1177], ["N", 0.8333, 0.5, 0.1177], ["N", 0.0, 0.8333, 0.1177], ["N", 1.0, 0.3333, 0.1177], ["Ga", 0.1667, 0.6667, 0.1572], ["Ga", 0.3333, 1.0, 0.1572], ["Ga", 0.1667, 0.1667, 0.1572], ["Ga", 0.3333, 0.5, 0.1572], ["Ga", 0.5, 0.8333, 0.1572], ["Ga", 0.5, 0.3333, 0.1572], ["Ga", 0.6667, 0.6667, 0.1572], ["Ga", 0.8333, 1.0, 0.1572], ["Ga", 0.6667, 0.1667, 0.1572], ["Ga", 0.8333, 0.5, 0.1572], ["Ga", 0.0, 0.8333, 0.1572], ["Ga", 1.0, 0.3333, 0.1572], ["N", 0.0, 0.5, 0.1701], ["N", 0.1667, 0.8333, 0.1701], ["N", 0.0, 0.0, 0.1701], ["N", 0.1667, 0.3333, 0.1701], ["N", 0.3333, 0.6667, 0.1701], ["N", 0.3333, 0.1667, 0.1701], ["N", 0.5, 0.5, 0.1701], ["N", 0.6667, 0.8333, 0.1701], ["N", 0.5, 0.0, 0.1701], ["N", 0.6667, 0.3333, 0.1701], ["N", 0.8333, 0.6667, 0.1701], ["N", 0.8333, 0.1667, 0.1701], ["Ga", 0.0, 0.5, 0.2095], ["Ga", 0.1667, 0.8333, 0.2095], ["Ga", 0.0, 0.0, 0.2095], ["Ga", 0.1667, 0.3333, 0.2095], ["Ga", 0.3333, 0.6667, 0.2095], ["Ga", 0.3333, 0.1667, 0.2095], ["Ga", 0.5, 0.5, 0.2095], ["Ga", 0.6667, 0.8333, 0.2095], ["Ga", 0.5, 0.0, 0.2095], ["Ga", 0.6667, 0.3333, 0.2095], ["Ga", 0.8333, 0.6667, 0.2095], ["Ga", 0.8333, 0.1667, 0.2095], ["N", 0.1667, 0.6667, 0.2224], ["N", 0.3333, 1.0, 0.2224], ["N", 0.1667, 0.1667, 0.2224], ["N", 0.3333, 0.5, 0.2224], ["N", 0.5, 0.8333, 0.2224], ["N", 0.5, 0.3333, 0.2224], ["N", 0.6667, 0.6667, 0.2224], ["N", 0.8333, 1.0, 0.2224], ["N", 0.6667, 0.1667, 0.2224], ["N", 0.8333, 0.5, 0.2224], ["N", 0.0, 0.8333, 0.2224], ["N", 1.0, 0.3333, 0.2224], ["H", 0.3333, 1.0, 0.243], ["H", 0.1667, 0.1667, 0.243], ["H", 0.3333, 0.5, 0.243], ["H", 0.5, 0.8333, 0.243], ["H", 0.6667, 0.6667, 0.243], ["H", 0.6667, 0.1667, 0.243], ["H", 0.8333, 0.5, 0.243], ["H", 0.0, 0.8333, 0.243], ["H", 1.0, 0.3333, 0.243], ["O", 0.7778, 0.809, 0.732], ["N", 0.8204, 0.2979, 0.8631], ["O", 0.5206, 0.9817, 0.784], ["O", 0.748, 0.2317, 0.8128], ["N", 0.474, 0.9508, 0.6036], ["O", 0.5644, 0.6283, 0.6869], ["O", 0.6018, 0.699, 0.8059], ["Ca", 0.4582, 0.9671, 0.6741], ["Ca", 0.4461, 0.167, 0.8704], ["N", 0.9451, 0.2715, 0.7346], ["Ca", 0.509, 0.1736, 0.8074], ["O", 0.9048, 0.4483, 0.9085], ["Ca", 0.1529, 0.0664, 0.9278], ["O", 0.3266, 0.01, 0.9093], ["O", 0.7544, 0.5047, 0.7854], ["N", 0.8514, 0.1969, 0.6065], ["Ca", 0.3737, 0.394, 0.7417], ["Si", 0.5142, 0.8368, 0.6174], ["Si", 0.7742, 0.3057, 0.8953], ["Ca", 0.3744, 0.6943, 0.8931], ["Ca", 0.7548, 0.7132, 0.7727], ["Ca", 0.1121, 0.8315, 0.8253], ["Ca", 0.1325, 0.5925, 0.7827], ["Ca", 0.7821, 0.0019, 0.8909], ["O", 0.5532, 0.0664, 0.8476], ["Si", 0.9869, 0.9258, 0.6751], ["O", 0.028, 0.5222, 0.8226], ["Si", 0.0756, 0.7199, 0.69], ["O", 0.1942, 0.2702, 0.8299], ["O", 0.2932, 0.7704, 0.8091], ["O", 0.0149, 0.8275, 0.6996], ["Si", 0.2032, 0.8983, 0.8876], ["O", 0.2057, 0.4584, 0.7608], ["O", 0.4547, 0.4866, 0.6], ["Ca", 0.1513, 0.1168, 0.7935], ["Ca", 0.3031, 0.6881, 0.7189], ["Ca", 0.8263, 0.8078, 0.9406], ["Ca", 0.6727, 0.4666, 0.9356], ["Ca", 0.7537, 0.635, 0.7047], ["O", 0.988, 0.3396, 0.6512], ["O", 0.0741, 0.516, 0.9641], ["O", 0.8577, 0.6472, 0.9623], ["Si", 0.4183, 0.4861, 0.6801], ["N", 0.9637, 0.0484, 0.6893], ["N", 0.3629, 0.6661, 0.6084], ["Ca", 0.4342, 0.4584, 0.8202], ["Ca", 0.0184, 0.6441, 0.9319], ["N", 0.0424, 0.8325, 0.9049], ["Ca", 0.0611, 0.2842, 0.6897], ["N", 0.5773, 0.8761, 0.6495], ["N", 0.3622, 0.6839, 0.9624], ["O", 0.1432, 0.8316, 0.6038], ["O", 0.7219, 0.5425, 0.6285], ["Ca", 0.0323, 0.558, 0.8677], ["Ca", 0.619, 0.1657, 0.614], ["Ca", 0.6854, 0.8742, 0.6959], ["O", 0.3032, 0.4608, 0.7033], ["O", 0.0021, 0.9883, 0.9622], ["N", 0.75, 0.6529, 0.9041], ["O", 0.6239, 0.4889, 0.7406], ["Si", 0.8907, 0.7531, 0.8842], ["N", 0.9666, 0.8887, 0.7978], ["O", 0.6532, 0.8238, 0.965], ["Si", 0.5638, 0.2891, 0.6841], ["Ca", 0.6237, 0.677, 0.6402], ["O", 0.2423, 0.7901, 0.6848], ["Ca", 0.8329, 0.0112, 0.6317], ["O", 0.7224, 0.4114, 0.6913], ["O", 0.2205, 0.7593, 0.8817], ["Si", 0.3633, 0.3625, 0.9493], ["Ca", 0.5497, 0.507, 0.8801], ["O", 0.6509, 0.2935, 0.9628], ["Ca", 0.0887, 0.0998, 0.8622], ["O", 0.8344, 0.8103, 0.6613], ["Ca", 0.5412, 0.1167, 0.9323], ["Ca", 0.9331, 0.7498, 0.6255], ["Ca", 0.9923, 0.9829, 0.7321], ["O", 0.9967, 0.2253, 0.7852], ["O", 0.4596, 0.3571, 0.6829], ["O", 0.4134, 0.1918, 0.6007], ["O", 0.9702, 0.9641, 0.604], ["O", 0.2968, 0.0002, 0.7925], ["O", 0.1952, 0.5328, 0.9188], ["Ca", 0.1837, 0.6928, 0.6305], ["Ca", 0.7911, 0.464, 0.8283], ["O", 0.5084, 0.8933, 0.7131], ["Si", 0.7212, 0.1562, 0.8425], ["O", 0.8768, 0.8824, 0.8701], ["O", 0.652, 0.8281, 0.6027], ["O", 0.1097, 0.9555, 0.6543], ["O", 0.0334, 0.6086, 0.7148], ["Ca", 0.8366, 0.4422, 0.6484], ["O", 0.5476, 0.8535, 0.9197], ["N", 0.2183, 0.3787, 0.9597], ["O", 0.493, 0.1549, 0.7031], ["O", 0.5776, 0.2344, 0.6539], ["O", 0.2855, 0.8052, 0.7571], ["O", 0.0162, 0.1328, 0.9034], ["O", 0.6509, 0.2664, 0.758], ["O", 0.7635, 0.1745, 0.9134], ["O", 0.7832, 0.0477, 0.8434], ["Ca", 0.4951, 0.7967, 0.8271], ["O", 0.1576, 0.206, 0.7493], ["O", 0.5455, 0.3652, 0.843], ["O", 0.9123, 0.6694, 0.8576], ["N", 0.3714, 0.4797, 0.6482], ["O", 0.329, 0.2071, 0.9617], ["O", 0.5058, 0.484, 0.9643], ["O", 0.6257, 0.3012, 0.9009], ["Ca", 0.5002, 0.3667, 0.6302], ["Si", 0.5178, 0.8269, 0.9515], ["Ca", 0.0134, 0.3103, 0.8256], ["Ca", 0.4738, 0.0333, 0.7382], ["Ca", 0.0037, 0.2986, 0.9238], ["Si", 0.3491, 0.8886, 0.7854], ["O", 0.3991, 0.3702, 0.9178], ["Ca", 0.1948, 0.0504, 0.6169], ["Si", 0.0008, 0.3469, 0.6177], ["O", 0.4715, 0.3351, 0.7809], ["Si", 0.2231, 0.5345, 0.9507], ["Si", 0.3274, 0.497, 0.6166], ["Si", 0.6262, 0.3977, 0.7661], ["O", 0.9998, 0.6516, 0.6615], ["N", 0.9959, 0.4959, 0.6083], ["O", 0.4551, 0.6278, 0.859], ["Ca", 0.7696, 0.1472, 0.7726], ["Ca", 0.8023, 0.8528, 0.8278], ["N", 0.2178, 0.9938, 0.8598], ["Ca", 0.8458, 0.4008, 0.726], ["O", 0.5165, 0.9641, 0.9649], ["N", 0.1638, 0.364, 0.6064], ["Si", 0.0732, 0.2948, 0.7558]]}, "structure_after_r2scan": {"lattice_angstrom": [[9.567, 5.524, 0.0], [-9.567, 5.524, 0.0], [0.0, 0.0, 49.58]], "sites_fractional": [["Ga", 0.001, 0.5009, 0.5698], ["Ga", 0.1627, 0.8314, 0.5673], ["Ga", 0.9901, 0.9968, 0.5676], ["Ga", 0.1605, 0.3347, 0.5677], ["Ga", 0.332, 0.6665, 0.5684], ["Ga", 0.3436, 0.1707, 0.5658], ["Ga", 0.4896, 0.5002, 0.5642], ["Ga", 0.6628, 0.8363, 0.5658], ["Ga", 0.4826, 0.9834, 0.5662], ["Ga", 0.6638, 0.3341, 0.5586], ["Ga", 0.8282, 0.6652, 0.5593], ["Ga", 0.8349, 0.1706, 0.5686], ["N", 0.1654, 0.6668, 0.5542], ["N", 0.3259, 0.9976, 0.5522], ["N", 0.1667, 0.1658, 0.5555], ["N", 0.3249, 0.4994, 0.552], ["N", 0.4955, 0.8267, 0.5516], ["N", 0.5006, 0.3401, 0.5512], ["N", 0.6615, 0.6664, 0.5531], ["N", 0.8291, 0.0019, 0.5531], ["N", 0.6587, 0.1625, 0.5543], ["N", 0.8338, 0.5005, 0.5527], ["N", 0.9953, 0.8324, 0.5526], ["N", 0.9962, 0.3346, 0.5527], ["Ga", 0.1674, 0.6666, 0.5149], ["Ga", 0.3322, 0.9992, 0.5137], ["Ga", 0.1664, 0.1673, 0.5151], ["Ga", 0.3302, 0.5003, 0.5136], ["Ga", 0.4984, 0.8314, 0.5134], ["Ga", 0.498, 0.3338, 0.5122], ["Ga", 0.6644, 0.6672, 0.513], ["Ga", 0.8332, 0.0009, 0.5142], ["Ga", 0.6661, 0.1631, 0.5139], ["Ga", 0.8363, 0.5004, 0.5125], ["Ga", 0.0023, 0.8358, 0.5133], ["Ga", 0.0, 0.3337, 0.5144], ["N", 0.0, 0.5, 0.5006], ["N", 0.1667, 0.8333, 0.5006], ["N", 0.0, 0.0, 0.5006], ["N", 0.1667, 0.3333, 0.5006], ["N", 0.3333, 0.6667, 0.5006], ["N", 0.3333, 0.1667, 0.5006], ["N", 0.5, 0.5, 0.5006], ["N", 0.6667, 0.8333, 0.5006], ["N", 0.5, 0.0, 0.5006], ["N", 0.6667, 0.3333, 0.5006], ["N", 0.8333, 0.6667, 0.5006], ["N", 0.8333, 0.1667, 0.5006], ["Ga", 0.0, 0.5, 0.4611], ["Ga", 0.1667, 0.8333, 0.4611], ["Ga", 0.0, 0.0, 0.4611], ["Ga", 0.1667, 0.3333, 0.4611], ["Ga", 0.3333, 0.6667, 0.4611], ["Ga", 0.3333, 0.1667, 0.4611], ["Ga", 0.5, 0.5, 0.4611], ["Ga", 0.6667, 0.8333, 0.4611], ["Ga", 0.5, 0.0, 0.4611], ["Ga", 0.6667, 0.3333, 0.4611], ["Ga", 0.8333, 0.6667, 0.4611], ["Ga", 0.8333, 0.1667, 0.4611], ["N", 0.1667, 0.6667, 0.4482], ["N", 0.3333, 1.0, 0.4482], ["N", 0.1667, 0.1667, 0.4482], ["N", 0.3333, 0.5, 0.4482], ["N", 0.5, 0.8333, 0.4482], ["N", 0.5, 0.3333, 0.4482], ["N", 0.6667, 0.6667, 0.4482], ["N", 0.8333, 1.0, 0.4482], ["N", 0.6667, 0.1667, 0.4482], ["N", 0.8333, 0.5, 0.4482], ["N", 0.0, 0.8333, 0.4482], ["N", 1.0, 0.3333, 0.4482], ["Ga", 0.1667, 0.6667, 0.4088], ["Ga", 0.3333, 1.0, 0.4088], ["Ga", 0.1667, 0.1667, 0.4088], ["Ga", 0.3333, 0.5, 0.4088], ["Ga", 0.5, 0.8333, 0.4088], ["Ga", 0.5, 0.3333, 0.4088], ["Ga", 0.6667, 0.6667, 0.4088], ["Ga", 0.8333, 1.0, 0.4088], ["Ga", 0.6667, 0.1667, 0.4088], ["Ga", 0.8333, 0.5, 0.4088], ["Ga", 0.0, 0.8333, 0.4088], ["Ga", 1.0, 0.3333, 0.4088], ["N", 0.0, 0.5, 0.3958], ["N", 0.1667, 0.8333, 0.3958], ["N", 0.0, 0.0, 0.3958], ["N", 0.1667, 0.3333, 0.3958], ["N", 0.3333, 0.6667, 0.3958], ["N", 0.3333, 0.1667, 0.3958], ["N", 0.5, 0.5, 0.3958], ["N", 0.6667, 0.8333, 0.3958], ["N", 0.5, 0.0, 0.3958], ["N", 0.6667, 0.3333, 0.3958], ["N", 0.8333, 0.6667, 0.3958], ["N", 0.8333, 0.1667, 0.3958], ["Ga", 0.0, 0.5, 0.3564], ["Ga", 0.1667, 0.8333, 0.3564], ["Ga", 0.0, 0.0, 0.3564], ["Ga", 0.1667, 0.3333, 0.3564], ["Ga", 0.3333, 0.6667, 0.3564], ["Ga", 0.3333, 0.1667, 0.3564], ["Ga", 0.5, 0.5, 0.3564], ["Ga", 0.6667, 0.8333, 0.3564], ["Ga", 0.5, 0.0, 0.3564], ["Ga", 0.6667, 0.3333, 0.3564], ["Ga", 0.8333, 0.6667, 0.3564], ["Ga", 0.8333, 0.1667, 0.3564], ["N", 0.1667, 0.6667, 0.3435], ["N", 0.3333, 1.0, 0.3435], ["N", 0.1667, 0.1667, 0.3435], ["N", 0.3333, 0.5, 0.3435], ["N", 0.5, 0.8333, 0.3435], ["N", 0.5, 0.3333, 0.3435], ["N", 0.6667, 0.6667, 0.3435], ["N", 0.8333, 1.0, 0.3435], ["N", 0.6667, 0.1667, 0.3435], ["N", 0.8333, 0.5, 0.3435], ["N", 0.0, 0.8333, 0.3435], ["N", 1.0, 0.3333, 0.3435], ["H", 0.3333, 1.0, 0.3229], ["H", 0.1667, 0.1667, 0.3229], ["H", 0.3333, 0.5, 0.3229], ["H", 0.5, 0.8333, 0.3229], ["H", 0.6667, 0.6667, 0.3229], ["H", 0.6667, 0.1667, 0.3229], ["H", 0.8333, 0.5, 0.3229], ["H", 0.0, 0.8333, 0.3229], ["H", 1.0, 0.3333, 0.3229], ["Ga", 0.0069, 0.5011, 0.9994], ["Ga", 0.1697, 0.8355, 0.0062], ["Ga", 0.0049, 0.0035, 0.9982], ["Ga", 0.1754, 0.3365, 0.9979], ["Ga", 0.3419, 0.6704, 0.0004], ["Ga", 0.3372, 0.1758, 0.9987], ["Ga", 0.505, 0.5013, 0.0003], ["Ga", 0.6678, 0.8317, 0.0011], ["Ga", 0.5047, 0.9969, 0.0008], ["Ga", 0.6666, 0.3299, 0.9982], ["Ga", 0.8406, 0.6618, 0.9982], ["Ga", 0.8351, 0.1653, 0.0065], ["N", 0.1719, 0.6689, 0.0135], ["N", 0.3385, 0.006, 0.0115], ["N", 0.1691, 0.1694, 0.0127], ["N", 0.338, 0.5023, 0.0135], ["N", 0.5038, 0.8333, 0.0148], ["N", 0.5037, 0.3343, 0.0135], ["N", 0.6746, 0.6669, 0.0122], ["N", 0.8357, 0.9983, 0.0133], ["N", 0.6678, 0.1642, 0.0137], ["N", 0.8383, 0.4952, 0.0123], ["N", 0.0018, 0.8342, 0.0129], ["N", 0.0057, 0.3329, 0.0122], ["Ga", 0.1675, 0.6656, 0.0531], ["Ga", 0.3355, 0.0032, 0.0525], ["Ga", 0.167, 0.1675, 0.0517], ["Ga", 0.3342, 0.4999, 0.0522], ["Ga", 0.5002, 0.8328, 0.0531], ["Ga", 0.5005, 0.3337, 0.0521], ["Ga", 0.6674, 0.6658, 0.0518], ["Ga", 0.8336, 0.9982, 0.0529], ["Ga", 0.6656, 0.1672, 0.053], ["Ga", 0.8334, 0.4992, 0.0516], ["Ga", 0.998, 0.8332, 0.0525], ["Ga", 0.003, 0.3349, 0.0526], ["N", 0.0, 0.5, 0.0653], ["N", 0.1667, 0.8333, 0.0653], ["N", 0.0, 0.0, 0.0653], ["N", 0.1667, 0.3333, 0.0653], ["N", 0.3333, 0.6667, 0.0653], ["N", 0.3333, 0.1667, 0.0653], ["N", 0.5, 0.5, 0.0653], ["N", 0.6667, 0.8333, 0.0653], ["N", 0.5, 0.0, 0.0653], ["N", 0.6667, 0.3333, 0.0653], ["N", 0.8333, 0.6667, 0.0653], ["N", 0.8333, 0.1667, 0.0653], ["Ga", 0.0, 0.5, 0.1048], ["Ga", 0.1667, 0.8333, 0.1048], ["Ga", 0.0, 0.0, 0.1048], ["Ga", 0.1667, 0.3333, 0.1048], ["Ga", 0.3333, 0.6667, 0.1048], ["Ga", 0.3333, 0.1667, 0.1048], ["Ga", 0.5, 0.5, 0.1048], ["Ga", 0.6667, 0.8333, 0.1048], ["Ga", 0.5, 0.0, 0.1048], ["Ga", 0.6667, 0.3333, 0.1048], ["Ga", 0.8333, 0.6667, 0.1048], ["Ga", 0.8333, 0.1667, 0.1048], ["N", 0.1667, 0.6667, 0.1177], ["N", 0.3333, 1.0, 0.1177], ["N", 0.1667, 0.1667, 0.1177], ["N", 0.3333, 0.5, 0.1177], ["N", 0.5, 0.8333, 0.1177], ["N", 0.5, 0.3333, 0.1177], ["N", 0.6667, 0.6667, 0.1177], ["N", 0.8333, 1.0, 0.1177], ["N", 0.6667, 0.1667, 0.1177], ["N", 0.8333, 0.5, 0.1177], ["N", 0.0, 0.8333, 0.1177], ["N", 1.0, 0.3333, 0.1177], ["Ga", 0.1667, 0.6667, 0.1572], ["Ga", 0.3333, 1.0, 0.1572], ["Ga", 0.1667, 0.1667, 0.1572], ["Ga", 0.3333, 0.5, 0.1572], ["Ga", 0.5, 0.8333, 0.1572], ["Ga", 0.5, 0.3333, 0.1572], ["Ga", 0.6667, 0.6667, 0.1572], ["Ga", 0.8333, 1.0, 0.1572], ["Ga", 0.6667, 0.1667, 0.1572], ["Ga", 0.8333, 0.5, 0.1572], ["Ga", 0.0, 0.8333, 0.1572], ["Ga", 1.0, 0.3333, 0.1572], ["N", 0.0, 0.5, 0.1701], ["N", 0.1667, 0.8333, 0.1701], ["N", 0.0, 0.0, 0.1701], ["N", 0.1667, 0.3333, 0.1701], ["N", 0.3333, 0.6667, 0.1701], ["N", 0.3333, 0.1667, 0.1701], ["N", 0.5, 0.5, 0.1701], ["N", 0.6667, 0.8333, 0.1701], ["N", 0.5, 0.0, 0.1701], ["N", 0.6667, 0.3333, 0.1701], ["N", 0.8333, 0.6667, 0.1701], ["N", 0.8333, 0.1667, 0.1701], ["Ga", 0.0, 0.5, 0.2095], ["Ga", 0.1667, 0.8333, 0.2095], ["Ga", 0.0, 0.0, 0.2095], ["Ga", 0.1667, 0.3333, 0.2095], ["Ga", 0.3333, 0.6667, 0.2095], ["Ga", 0.3333, 0.1667, 0.2095], ["Ga", 0.5, 0.5, 0.2095], ["Ga", 0.6667, 0.8333, 0.2095], ["Ga", 0.5, 0.0, 0.2095], ["Ga", 0.6667, 0.3333, 0.2095], ["Ga", 0.8333, 0.6667, 0.2095], ["Ga", 0.8333, 0.1667, 0.2095], ["N", 0.1667, 0.6667, 0.2224], ["N", 0.3333, 1.0, 0.2224], ["N", 0.1667, 0.1667, 0.2224], ["N", 0.3333, 0.5, 0.2224], ["N", 0.5, 0.8333, 0.2224], ["N", 0.5, 0.3333, 0.2224], ["N", 0.6667, 0.6667, 0.2224], ["N", 0.8333, 1.0, 0.2224], ["N", 0.6667, 0.1667, 0.2224], ["N", 0.8333, 0.5, 0.2224], ["N", 0.0, 0.8333, 0.2224], ["N", 1.0, 0.3333, 0.2224], ["H", 0.3333, 1.0, 0.243], ["H", 0.1667, 0.1667, 0.243], ["H", 0.3333, 0.5, 0.243], ["H", 0.5, 0.8333, 0.243], ["H", 0.6667, 0.6667, 0.243], ["H", 0.6667, 0.1667, 0.243], ["H", 0.8333, 0.5, 0.243], ["H", 0.0, 0.8333, 0.243], ["H", 1.0, 0.3333, 0.243], ["O", 0.7607, 0.8208, 0.7318], ["N", 0.7985, 0.2869, 0.8656], ["O", 0.492, 0.9901, 0.7852], ["O", 0.7178, 0.2336, 0.8156], ["N", 0.4649, 0.9464, 0.6025], ["O", 0.5522, 0.6206, 0.6867], ["O", 0.5689, 0.6972, 0.8049], ["Ca", 0.4385, 0.9611, 0.6748], ["Ca", 0.4128, 0.174, 0.8736], ["N", 0.9217, 0.2485, 0.732], ["Ca", 0.4776, 0.1773, 0.8099], ["O", 0.8801, 0.4469, 0.9105], ["Ca", 0.1357, 0.0798, 0.9273], ["O", 0.2973, 0.0074, 0.9117], ["O", 0.7323, 0.5146, 0.7871], ["N", 0.8457, 0.1943, 0.6059], ["Ca", 0.3529, 0.4096, 0.7446], ["Si", 0.5053, 0.835, 0.6172], ["Si", 0.7519, 0.2992, 0.8976], ["Ca", 0.3515, 0.7024, 0.8922], ["Ca", 0.7359, 0.727, 0.7731], ["Ca", 0.081, 0.8296, 0.8271], ["Ca", 0.103, 0.5846, 0.7852], ["Ca", 0.7522, 0.0002, 0.8924], ["O", 0.5181, 0.0788, 0.8499], ["Si", 0.9735, 0.9216, 0.6753], ["O", 0.0002, 0.534, 0.826], ["Si", 0.0568, 0.7151, 0.689], ["O", 0.1578, 0.2725, 0.8293], ["O", 0.2681, 0.7721, 0.8097], ["O", 0.9931, 0.818, 0.6988], ["Si", 0.1712, 0.8995, 0.89], ["O", 0.1856, 0.4873, 0.7528], ["O", 0.4442, 0.4811, 0.5998], ["Ca", 0.1356, 0.1168, 0.7955], ["Ca", 0.2703, 0.6836, 0.7214], ["Ca", 0.8243, 0.8113, 0.9406], ["Ca", 0.6786, 0.4728, 0.9353], ["Ca", 0.743, 0.6396, 0.707], ["O", 0.9784, 0.3417, 0.6501], ["O", 0.0662, 0.5116, 0.9639], ["O", 0.8621, 0.652, 0.9622], ["Si", 0.4068, 0.4772, 0.6798], ["N", 0.9547, 0.0538, 0.6859], ["N", 0.3556, 0.6638, 0.6078], ["Ca", 0.4089, 0.468, 0.8218], ["Ca", 0.0273, 0.654, 0.9307], ["N", 0.0112, 0.8359, 0.9073], ["Ca", 0.0548, 0.2896, 0.6874], ["N", 0.5647, 0.8767, 0.6493], ["N", 0.3537, 0.6815, 0.962], ["O", 0.136, 0.8288, 0.6035], ["O", 0.7132, 0.5415, 0.6258], ["Ca", 0.9976, 0.557, 0.8698], ["Ca", 0.614, 0.1541, 0.6159], ["Ca", 0.6543, 0.862, 0.6953], ["O", 0.2892, 0.442, 0.7027], ["O", 0.9917, 0.0005, 0.9627], ["N", 0.7212, 0.6534, 0.9054], ["O", 0.6009, 0.4984, 0.7421], ["Si", 0.8616, 0.7554, 0.886], ["N", 0.9372, 0.9014, 0.802], ["O", 0.6453, 0.8278, 0.9642], ["Si", 0.5566, 0.2881, 0.6839], ["Ca", 0.6127, 0.6739, 0.6404], ["O", 0.2236, 0.7843, 0.6838], ["Ca", 0.8312, 0.0127, 0.6335], ["O", 0.7114, 0.4153, 0.6915], ["O", 0.1806, 0.753, 0.8871], ["Si", 0.3553, 0.3573, 0.9492], ["Ca", 0.5209, 0.5106, 0.8821], ["O", 0.644, 0.2952, 0.9633], ["Ca", 0.0542, 0.0958, 0.8617], ["O", 0.8215, 0.8096, 0.6603], ["Ca", 0.5121, 0.1191, 0.9342], ["Ca", 0.9244, 0.7503, 0.6257], ["Ca", 0.9492, 0.0302, 0.7316], ["O", 0.9788, 0.328, 0.7836], ["O", 0.4495, 0.3496, 0.6797], ["O", 0.4063, 0.1879, 0.6008], ["O", 0.967, 0.9663, 0.6038], ["O", 0.2655, 0.0009, 0.7953], ["O", 0.1845, 0.5296, 0.9187], ["Ca", 0.1746, 0.6893, 0.6308], ["Ca", 0.7597, 0.4678, 0.8297], ["O", 0.4823, 0.8845, 0.7135], ["Si", 0.6849, 0.1511, 0.8448], ["O", 0.8481, 0.885, 0.8721], ["O", 0.6449, 0.8278, 0.6028], ["O", 0.0962, 0.9466, 0.6544], ["O", 0.0149, 0.6007, 0.7132], ["Ca", 0.8248, 0.4405, 0.6476], ["O", 0.5288, 0.8509, 0.9191], ["N", 0.2119, 0.3752, 0.9596], ["O", 0.4867, 0.1539, 0.7029], ["O", 0.5761, 0.2351, 0.6539], ["O", 0.2595, 0.8152, 0.7579], ["O", 0.9927, 0.1367, 0.9036], ["O", 0.6397, 0.281, 0.758], ["O", 0.7415, 0.1722, 0.9166], ["O", 0.7209, 0.0227, 0.8441], ["Ca", 0.477, 0.8101, 0.8261], ["O", 0.133, 0.2282, 0.7569], ["O", 0.5171, 0.3717, 0.8449], ["O", 0.882, 0.6728, 0.8592], ["N", 0.3613, 0.4795, 0.648], ["O", 0.3253, 0.2039, 0.9619], ["O", 0.4996, 0.4813, 0.9632], ["O", 0.6044, 0.297, 0.9021], ["Ca", 0.4917, 0.3633, 0.6302], ["Si", 0.5069, 0.8266, 0.951], ["Ca", 0.9811, 0.3204, 0.8276], ["Ca", 0.4551, 0.0289, 0.7386], ["Ca", 0.9811, 0.2968, 0.9256], ["Si", 0.3196, 0.8928, 0.7866], ["O", 0.3734, 0.353, 0.9173], ["Ca", 0.1887, 0.0451, 0.6179], ["Si", 0.993, 0.3463, 0.6169], ["O", 0.4516, 0.3374, 0.782], ["Si", 0.2156, 0.5303, 0.9504], ["Si", 0.3185, 0.4945, 0.6165], ["Si", 0.6074, 0.4067, 0.7672], ["O", 0.986, 0.6477, 0.6601], ["N", 0.9891, 0.4949, 0.6072], ["O", 0.4347, 0.6348, 0.8588], ["Ca", 0.7462, 0.1655, 0.7751], ["Ca", 0.7624, 0.8337, 0.8309], ["N", 0.1874, 0.9926, 0.862], ["Ca", 0.831, 0.3937, 0.7253], ["O", 0.5026, 0.962, 0.9646], ["N", 0.1558, 0.3628, 0.6057], ["Si", 0.0524, 0.322, 0.7548]]}, "definitions": "The barrier for holes is the channel's valence edge less the insulator's, and that for electrons is the insulator's conduction edge less the channel's. By our own rule, the glass's valence edge passes over one filled level for every 20 anions, which in oxides usually puts it 0.2 to 0.7 eV under the highest, and with nitrogen can put it further. Its conduction edge passes over up to as many empty levels that are spread over fewer than ten atoms.", "run_times": ["r²SCAN and HSE06 on the channel's crystal (4 atoms): 11 s on 16 vCPUs (Intel Xeon).", "melt, quench and vibrations of the glass with PET-MAD, 6 runs (116 atoms): 1,782 to 2,125 s each on 4 vCPUs (AMD EPYC).", "r²SCAN relaxation of the glass in the DFT code, 6 runs (116 atoms): 128 to 1,029 s each on 16 vCPUs (AMD EPYC, Intel Xeon).", "levels of the glass in the DFT code, once with HSE06 and twice with dielectric-dependent PBE0, 6 runs (116 atoms): 261 to 667 s each on 16 vCPUs (AMD EPYC, Intel Xeon).", "melt and quench of the insulator on the channel with PET-MAD, 10 runs (300 atoms): 845 to 1,968 s each on 16 vCPUs (AMD EPYC, Intel Xeon).", "r²SCAN relaxation of the stack in the DFT code, 10 runs (390 atoms): 412 to 1,618 s each on 16 vCPUs (AMD EPYC, Intel Xeon)."]}